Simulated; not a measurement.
{"formula": "NaLi2VS4", "space_group": "I-42m", "property": "band gap", "method": {"name": "HSE06, without phonons or spin–orbit coupling, but for the values that name the coupling", "program": "dft", "known_error": "We have no test on such crystals, and in our tests on other compounds of early transition metals HSE06 was usually wider than the measured gap, mostly an edge of absorption, by 0.4 to 1.0 eV."}, "notes": ["Coordinates of k are in the reciprocal axes of the conventional cell."], "structure": {"cell": {"a": 6.065, "c": 9.504}, "sites": [["Na", "2a", 0, 0, 0], ["Li", "4d", 0, 0.5, 0.25], ["V", "2b", 0, 0, 0.5], ["S", "8i", 0.2055, 0.2055, 0.3703]], "relaxed_in": "r²SCAN", "starting_structure": "a calculated one from the Alexandria database"}, "values": {"band_gap_eV": 2.41, "gap_type": "indirect", "valence_top_at": "zone-boundary point k = (0.5, 0.5, 0)", "conduction_bottom_at": "zone-boundary point k = (0, 0, 1)", "least_direct_gap_eV": 2.7, "least_direct_gap_at": "zone-boundary point k = (0, 0, 1)", "band_gap_with_spin_orbit_eV": 2.41}, "ground_state": {"method": "r²SCAN", "program": "dft", "energy_above_hull_meV_per_atom": 21, "band_gap_eV": 1.68, "magnetic_order": "none"}, "notes_on_the_results": {"notes": ["Spin–orbit coupling doesn't change the gap in r²SCAN on this structure, and so is taken not to change HSE06's."]}, "run_times": {"this_property": ["HSE06 single point with band energies (8 atoms, 75 k-points, bands at 6 k-points): 17 s on 16 vCPUs (Intel Xeon).", "r²SCAN+SOC single point with band energies (8 atoms, 75 k-points, with a search for the band edges over many further k-points): 22 s on 16 vCPUs (Intel Xeon).", "Together these used 10 vCPU-minutes.", "Of these, the runs added for a study of the band edges with spin–orbit coupling (methods run: r²SCAN+SOC) used 5.9 vCPU-minutes.", "A calculation may also rest on runs that weren't added for it."]}}